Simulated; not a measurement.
{"formula": "C14H26N2O8", "space_group": "C2", "property": "effective masses", "method": {"name": "r²SCAN+rVV10 without spin–orbit coupling or phonons, as the bare bands' conductivity masses, averaged over each edge's carriers at 300 K", "program": "The DFT code and BoltzTraP2 26.3.1"}, "notes": ["A carrier's mass is the harmonic mean over directions.", "The distance to the next band is the least at one k-point, among the states within 0.1 eV of the edge.", "Values are capped at 50 mₑ. A heavier mass is only rough, and the interpolation's noise can make it far too light.", "Coordinates of k are in the reciprocal axes of the conventional cell.", "The remaining notes are on the crystal's structure and ground state.", "In a crystal of molecules, the gap in r²SCAN+rVV10 was typically 35 to 45% narrower than by G₀W₀ in our tests."], "structure": {"cell": {"a": 22.332, "b": 7.022, "c": 5.219, "beta": 90.4}, "sites": [["C", "4c", 0.0086, 0, 0.1227], ["C", "4c", 0.0726, 0.4644, 0.8535], ["C", "4c", 0.072, 0.0198, 0.2002], ["C", "4c", 0.1373, 0.531, 0.8275], ["C", "4c", 0.1454, 0.6452, 0.5823], ["C", "4c", 0.1818, 0.3641, 0.8514], ["C", "4c", 0.2425, 0.432, 0.9514], ["H", "4c", 0.0238, 1.0084, 0.7236], ["H", "4c", 0.0424, 0.5864, 0.8367], ["H", "4c", 0.0647, 0.3979, 1.0397], ["H", "4c", 0.0603, 0.3624, 0.7038], ["H", "4c", 0.1183, 0.7741, 0.5919], ["H", "4c", 0.1475, 0.624, 0.99], ["H", "4c", 0.1309, 0.5637, 0.4142], ["H", "4c", 0.1554, 0.9667, 0.1099], ["H", "4c", 0.1493, 0.2073, 0.5334], ["H", "4c", 0.1648, 0.2626, 0.9914], ["H", "4c", 0.1916, 0.6894, 0.5535], ["H", "4c", 0.2109, 0.3365, 0.4692], ["H", "4c", 0.2148, 0.1361, 0.6494], ["O", "4c", 0.0844, 0.0958, 0.4068], ["O", "4c", 0.1114, 0.9576, 0.0369], ["O", "4c", 0.2166, 0.9607, 0.2103], ["O", "4c", 0.2464, 0.4579, 0.1886], ["N", "4c", 0.1894, 0.2569, 0.608]], "relaxed_in": "r²SCAN+rVV10", "starting_structure": "a measured one from the Crystallography Open Database"}, "values": {"electron_mass_mₑ": 9.2, "electron_masses_by_direction_mₑ": {"along c": 3.2, "along b": "over 50", "along a": "over 50"}, "electron_density_of_states_mass_mₑ": 8.9, "effective_density_of_conduction_states_at_300_K_per_cm3": 6.7e+20, "conduction_bottom_at": "zone-boundary point k = (0, 0, 0.5)", "distance_to_the_next_conduction_band_eV": 2.44, "hole_mass_mₑ": 8.0, "hole_masses_by_direction_mₑ": {"at 32° from the normal to the ab plane": 4.5, "along b": 9.3, "at 19° from [10−1]": 20}, "hole_density_of_states_mass_mₑ": 9.0, "effective_density_of_valence_states_at_300_K_per_cm3": 6.7e+20, "valence_top_at": "Γ", "distance_to_the_next_valence_band_eV": 0.0}, "ground_state": {"method": "r²SCAN+rVV10", "program": "dft", "energy_above_hull_meV_per_atom": 109, "magnetic_order": "none"}, "notes_on_the_results": {"notes": ["Electrons, whose edge lies at the zone-boundary point k = (0, 0, 0.5): 3.20 mₑ along c, 73 along b and 1900 along a, with a harmonic mean of 9.18. Their density-of-states mass, with all bands and valleys, is 8.91 mₑ. At the edge's own wavevector, the next band lies 2.55 eV higher. Among the states within 0.1 eV of the edge, that vertical distance falls to about 2.44 eV.", "The remaining notes are on the crystal's structure and ground state.", "Its volume ends 6% smaller than in the measured structure from which it began. The calculation leaves out thermal and zero-point expansion."], "on_the_method": {"known_error": "We have no test on crystals of molecules or on bands as narrow as its electrons' and holes', whose masses depend strongly on the functional, and whose real carriers often hop as small polarons."}}, "run_times": {"this_property": ["r²SCAN+rVV10 single point with band energies, 7 runs (50 atoms, 25 k-points): from 9 s (bands at 14 k-points) to 85 s (bands at 320 k-points) on 16 vCPUs, summing to 4.7 min.", "BoltzTraP2, band interpolation and Boltzmann transport (50 atoms, 6 bands, 545 irreducible k-points): 16 s on 4 vCPUs (Intel Xeon).", "Together these used 76 vCPU-minutes."]}}